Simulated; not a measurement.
{"subject": "Diffusion of Re along the Σ11 (113)[1-10] symmetric tilt boundary of Mo (bcc)", "series": ["Solutes and the host's own atoms diffusing along the Σ11 (113)[1-10] symmetric tilt boundary of Mo (bcc), in which the moving element changes", "Diffusion of Re along grain boundaries of Mo (bcc), in which the boundary changes", "Diffusion of Re along the Σ11 (113)[1-10] symmetric tilt boundary of metals, in which the host changes"], "method": "Plane-wave PAW r²SCAN, at a cutoff of 450 eV, with no spin–orbit coupling, zero-point energy, tunnelling or entropy. The periodic cell has 168 sites and one defect, 10.0 Å from its images. Its size is fixed, as are the atoms at its second boundary, 13.6 Å away. The perfect crystal's cell has 128 sites, and meshes that are about as dense. A learned potential proposed the defect's forms and the hops between them, some of several atoms at once, within about 4.5 Å of the boundary. An optimiser of ours then relaxed on r²SCAN's forces the forms that might be lowest, and the forms and saddles of the lowest routes, aiming at 0.03 eV/Å, on 4 k-points and with a Gaussian smearing of 0.25 eV. Those runs had no spin. It passed by those of the host's hops that the potential, corrected by the case's DFT results, put about 0.3 eV or more under their route's top. For some lesser hop it found only a path that stays under the route's top, and no saddle. Hops in which atoms pass from site to site in a ring round the cell were left out. Each relaxed hop was traced from end to end, in steps that move no atom by more than about 1 Å, so a short one may have no points but its ends and its top. No frequencies were calculated. Each energy is a single point on 22 k-points, with a search for lower electronic states, extrapolated from a smearing of 0.15 eV. There the program solves a few k-points and interpolates to the rest, and the search's trials take a coarser mesh. The other methods are such single points on r²SCAN's deciding structures, on 22 k-points, scaled to their own volume of Mo: PBEsol (330 eV, lengths × 0.9932) and RPBE (330 eV, lengths × 1.008). Lengths, charges and moments are r²SCAN's. A route is a chain of hops that carries Re on without end, at least partly along the named direction, and its migration barrier is its highest point over that defect's lowest form. A guest and its vacancy or extra atom travel together, within about half the cell's width, so routes on which they part are left out. Each activation energy counts from the lowest state in its own cell, so where the boundary binds the mover it can have a higher one than the crystal and still carry more. An activation energy adds the cost of forming that defect from the lowest state of Re in the same cell, with the host's atoms taken from or given to the perfect crystal.", "known_errors": "In random cases without a gap, a second search, twice as hard and on another potential, changed the easiest direction's value by 0.03 eV on average (2% of the mean value), and by over 0.1 eV in 4 of 32, and the other direction's by 0.02 eV on average (1% of the mean value), and by over 0.1 eV in 3 of 32. In tests, mostly of metals' grain boundaries, a new search in a cell of about twice the area changed the easiest direction's value by 0.15 eV on average (8% of the mean value), and by over 0.1 eV in 7 of 12, and the other direction's by 0.13 eV on average (6% of the mean value), and by over 0.1 eV in 3 of 11. One ordered boundary or interface at 0 K isn't a real one, which is more disordered and has many routes.", "lab_check": "This sort missed its lab check, of activation energies in metals. Differences between guests in one metal were off by 0.41 eV, or 148% of their measured size. Differences between metals' self-diffusion were off by 0.50 eV, or 54% of their measured size. Most guests' measurements are of the triple product, which includes segregation, and were compared with the route's top over the guest in the perfect crystal. The median of three of our higher-energy boundaries stood for a polycrystal. Each was taken in its easiest direction, though a real polycrystal needs the harder ones too.", "clean_boundary": {"method": "r²SCAN", "crystal": "bcc", "sigma": 11, "disorientation_deg": 50.48, "energy_J_m2": 2.032, "excess_volume_A": 0.28, "work_of_separation_J_m2": 4.6, "roomiest_hole_radius_A": 2.22, "roomiest_hole_radius_in_the_bulk_A": 1.76, "repeat_in_coincidence_cells": 1, "found_by": "A search of 5,109 trials on interatomic potentials, ranked by the learned PET-MAD, varied the grains' slide, the boundary's number of atoms and its repeat, at the crystal's composition. r²SCAN relaxed the lowest candidates, and this is the lowest of those that ended soundly, or the simplest that ties with it."}, "in_the_perfect_crystal": [{"defect": "Re on a site", "searched": {"PET-MAD": {"starts": 5, "forms": 1}, "r²SCAN": {"forms": 1}}, "forms": [{"form": "A", "Re": {"neighbours_A": {"Mo": [2.72, 2.72, 2.72, 2.72, 2.72, 2.73, 2.73, 2.73, 3.14, 3.14, 3.14, 3.14, 3.14, 3.14]}, "next_atom_beyond_those_A": 4.45, "Voronoi_volume_A3": 15.6, "from_the_nearest_Mo_site_A": 0.0, "Bader_charge_e": -0.83}, "over_the_lowest_form_eV": {"r²SCAN": 0.0}}], "lowest_form_over_the_lowest_state_of_Re_here_eV": {"r²SCAN": 0.0, "PBEsol": 0.0, "RPBE": 0.0}}, {"defect": "Re in place of Mo, with one Mo vacancy", "searched": {"PET-MAD": {"starts": 25, "forms": 7, "paths": 17}, "r²SCAN": {"forms": 2, "paths": 1}}, "forms": [{"form": "A", "Re": {"neighbours_A": {"Mo": [2.69, 2.69, 2.69, 2.69, 2.75, 2.75, 2.75, 2.75, 3.14, 3.14, 3.14, 3.14, 3.18]}, "next_atom_beyond_those_A": 4.4, "Voronoi_volume_A3": 15.8, "from_the_nearest_Mo_site_A": 0.04, "Bader_charge_e": -0.88}, "emptiest_Mo_site_before_it_was_emptied": {"neighbours_A": {"Mo": [2.73, 2.73, 2.73, 2.73, 2.73, 2.73, 2.73, 2.73, 3.15, 3.15, 3.15, 3.15, 3.15, 3.15]}, "next_atom_beyond_those_A": 4.46, "Voronoi_volume_A3": 15.6}, "nearest_atom_to_that_site_now_A": 2.7, "Re_to_that_A": 3.11, "over_the_lowest_form_eV": {"r²SCAN": 0.0}}, {"form": "B", "Re": {"neighbours_A": {"Mo": [2.69, 2.7, 2.7, 2.7, 2.72, 2.72, 2.72, 3.13, 3.13, 3.13, 3.14, 3.14, 3.14]}, "next_atom_beyond_those_A": 4.44, "Voronoi_volume_A3": 16.9, "from_the_nearest_Mo_site_A": 0.01, "Bader_charge_e": -0.75}, "emptiest_Mo_site_before_it_was_emptied": {"neighbours_A": {"Mo": [2.73, 2.73, 2.73, 2.73, 2.73, 2.73, 2.73, 2.73, 3.15, 3.15, 3.15, 3.15, 3.15, 3.15]}, "next_atom_beyond_those_A": 4.46, "Voronoi_volume_A3": 15.6}, "nearest_atom_to_that_site_now_A": 2.7, "Re_to_that_A": 2.74, "over_the_lowest_form_eV": {"r²SCAN": 0.05}}], "lowest_form_over_the_lowest_state_of_Re_here_eV": {"r²SCAN": 2.89, "PBEsol": 2.83, "RPBE": 2.6}, "main_hops": [{"hop": 1, "between_forms": ["B", "B"], "atoms_that_move_A": [["Re", 2.75]], "Re_at_the_top": {"neighbours_A": {"Mo": [2.65, 2.65, 2.65, 2.65, 2.65, 2.65]}, "next_atom_beyond_those_A": 3.36, "Voronoi_volume_A3": 19.1, "Bader_charge_e": -0.56}, "top_over_its_two_ends_eV": {"r²SCAN": [1.63, 1.63]}, "top_over_the_lowest_form_eV": {"r²SCAN": 1.68}}], "lowest_route_in_any_direction": {"hops_in_a_repeat": 5, "repeat_A": 2.74, "highest_hop": 1, "migration_barrier_eV": {"r²SCAN": 1.68, "PBEsol": 1.49, "RPBE": 1.44}}}, {"defect": "Re as an interstitial, or on a site beside an interstitial Mo atom", "not_calculated": "The learned potential put this defect's forms, and any routes that it found, over 1 eV above another's."}], "at_the_boundary": [{"defect": "Re on a site", "searched": {"PET-MAD": {"starts": 34, "forms": 18}, "r²SCAN": {"forms": 1}}, "forms": [{"form": "A", "Re": {"height_A": 0.16, "neighbours_A": {"Mo": [2.48, 2.52, 2.66, 2.67, 2.67, 2.67, 2.72, 2.94, 2.94, 2.98, 2.99]}, "next_atom_beyond_those_A": 4.16, "Voronoi_volume_A3": 14.8, "from_the_nearest_Mo_site_A": 0.09, "Bader_charge_e": -0.9}, "over_the_lowest_form_eV": {"r²SCAN": 0.0}}], "lowest_form_over_the_lowest_state_of_Re_here_eV": {"r²SCAN": 0.0, "PBEsol": 0.0, "RPBE": 0.0}}, {"defect": "Re in place of Mo, with one Mo vacancy", "not_calculated": "The learned potential put this defect's forms, and any routes that it found, over 1 eV above another's."}, {"defect": "Re as an interstitial, or on a site beside an interstitial Mo atom", "searched": {"PET-MAD": {"starts": 241, "forms": 114, "paths": 1480}, "r²SCAN": {"forms": 34, "paths": 19, "further_tops_looked_at": 18}}, "forms": [{"form": "A", "Re": {"height_A": 1.11, "neighbours_A": {"Mo": [2.45, 2.48, 2.57, 2.59, 2.59, 2.68, 2.68, 2.86]}, "next_atom_beyond_those_A": 3.08, "Voronoi_volume_A3": 14.6, "from_the_nearest_Mo_site_A": 1.27, "Bader_charge_e": -0.83}, "Mo_atom_farthest_off_a_site": {"height_A": 0.4, "neighbours_A": {"Mo": [2.45, 2.52, 2.56, 2.7, 2.71, 2.85, 3.0, 3.0, 3.04, 3.04, 3.09]}, "next_atom_beyond_those_A": 3.88, "Voronoi_volume_A3": 15.8, "from_the_nearest_Mo_site_A": 1.35}, "Re_to_that_A": 5.11, "host_atoms_well_off_their_sites": 2, "over_the_lowest_form_eV": {"r²SCAN": 0.0}}, {"form": "B", "Re": {"height_A": 0.38, "neighbours_A": {"Mo": [2.47, 2.52, 2.56, 2.67, 2.67, 2.87, 2.97, 2.98, 3.01, 3.01, 3.07]}, "next_atom_beyond_those_A": 3.92, "Voronoi_volume_A3": 15.5, "from_the_nearest_Mo_site_A": 1.35, "Bader_charge_e": -0.86}, "host_atoms_well_off_their_sites": 2, "over_the_lowest_form_eV": {"r²SCAN": 0.08}}, {"form": "C", "Re": {"height_A": 1.47, "neighbours_A": {"Mo": [2.45, 2.48, 2.57, 2.59, 2.59, 2.68, 2.68, 2.87]}, "next_atom_beyond_those_A": 3.13, "Voronoi_volume_A3": 14.6, "from_the_nearest_Mo_site_A": 1.2, "Bader_charge_e": -0.83}, "Mo_atom_farthest_off_a_site": {"height_A": 0.75, "neighbours_A": {"Mo": [2.44, 2.51, 2.56, 2.7, 2.71, 2.85, 2.99, 2.99, 3.06, 3.06, 3.1]}, "next_atom_beyond_those_A": 3.88, "Voronoi_volume_A3": 15.7, "from_the_nearest_Mo_site_A": 1.47}, "Re_to_that_A": 5.11, "host_atoms_well_off_their_sites": 3, "over_the_lowest_form_eV": {"r²SCAN": 0.08}}, {"form": "D", "Re": {"height_A": 0.19, "neighbours_A": {"Mo": [2.42, 2.51, 2.53, 2.62, 2.65, 2.68, 2.77]}, "next_atom_beyond_those_A": 3.1, "Voronoi_volume_A3": 15.7, "from_the_nearest_Mo_site_A": 1.34, "Bader_charge_e": -0.71}, "host_atoms_well_off_their_sites": 1, "over_the_lowest_form_eV": {"r²SCAN": 0.17}}, {"form": "E", "Re": {"height_A": 1.47, "neighbours_A": {"Mo": [2.64, 2.64, 2.66, 2.66, 2.67, 2.67, 2.78, 2.89, 2.94, 3.02, 3.16, 3.16, 3.28, 3.28]}, "next_atom_beyond_those_A": 4.22, "Voronoi_volume_A3": 15.2, "from_the_nearest_Mo_site_A": 0.05, "Bader_charge_e": -0.76}, "Mo_atom_farthest_off_a_site": {"height_A": 1.1, "neighbours_A": {"Mo": [2.44, 2.48, 2.6, 2.6, 2.6, 2.69, 2.69, 3.06], "Re": [2.89]}, "next_atom_beyond_those_A": 3.28, "Voronoi_volume_A3": 14.9, "from_the_nearest_Mo_site_A": 1.33}, "Re_to_that_A": 2.89, "host_atoms_well_off_their_sites": 3, "over_the_lowest_form_eV": {"r²SCAN": 0.27}}, {"form": "F", "Re": {"height_A": 1.84, "neighbours_A": {"Mo": [2.53, 2.64, 2.68, 2.68, 2.69, 2.7, 2.84, 2.84, 3.1, 3.11, 3.11, 3.12]}, "next_atom_beyond_those_A": 3.36, "Voronoi_volume_A3": 15.3, "from_the_nearest_Mo_site_A": 0.18, "Bader_charge_e": -0.78}, "Mo_atom_farthest_off_a_site": {"height_A": 0.4, "neighbours_A": {"Mo": [2.46, 2.56, 2.7, 2.71, 2.88, 2.99, 2.99, 3.03, 3.03, 3.09], "Re": [2.53]}, "next_atom_beyond_those_A": 3.87, "Voronoi_volume_A3": 15.8, "from_the_nearest_Mo_site_A": 1.34}, "Re_to_that_A": 2.53, "host_atoms_well_off_their_sites": 3, "over_the_lowest_form_eV": {"r²SCAN": 0.35}}, {"form": "G", "Re": {"height_A": 1.29, "neighbours_A": {"Mo": [2.32, 2.44, 2.62, 2.62, 2.67, 2.76, 2.91]}, "next_atom_beyond_those_A": 2.98, "Voronoi_volume_A3": 15.3, "from_the_nearest_Mo_site_A": 0.89, "Bader_charge_e": -0.76}, "Mo_atom_farthest_off_a_site": {"height_A": 0.97, "neighbours_A": {"Re": [2.32], "Mo": [2.53, 2.61, 2.61, 2.64, 2.76, 2.9, 2.9]}, "next_atom_beyond_those_A": 3.17, "Voronoi_volume_A3": 15.3, "from_the_nearest_Mo_site_A": 1.44}, "Re_to_that_A": 2.32, "host_atoms_well_off_their_sites": 1, "over_the_lowest_form_eV": {"r²SCAN": 0.49}}, {"form": "H", "Re": {"height_A": 1.77, "neighbours_A": {"Mo": [2.56, 2.65, 2.66, 2.72, 2.73, 2.76, 2.8, 2.9, 3.08, 3.15, 3.15, 3.17, 3.2]}, "next_atom_beyond_those_A": 3.94, "Voronoi_volume_A3": 15.8, "from_the_nearest_Mo_site_A": 0.13, "Bader_charge_e": -0.81}, "Mo_atom_farthest_off_a_site": {"height_A": 0.22, "neighbours_A": {"Mo": [2.43, 2.57, 2.62, 2.65, 2.72, 2.77], "Re": [2.56]}, "next_atom_beyond_those_A": 3.1, "Voronoi_volume_A3": 16.0, "from_the_nearest_Mo_site_A": 1.27}, "Re_to_that_A": 2.56, "host_atoms_well_off_their_sites": 2, "over_the_lowest_form_eV": {"r²SCAN": 0.51}}], "lowest_form_over_the_lowest_state_of_Re_here_eV": {"r²SCAN": 1.19, "PBEsol": 1.22, "RPBE": 1.13}, "main_hops": [{"hop": 1, "between_forms": ["D", "one that isn't listed"], "atoms_that_move_A": [["Mo", 1.13], ["Re", 1.07]], "Re_at_the_top": {"height_A": 0.03, "neighbours_A": {"Mo": [2.4, 2.45, 2.51, 2.53, 2.59, 2.65, 2.66, 2.99, 3.11]}, "next_atom_beyond_those_A": 3.56, "Voronoi_volume_A3": 14.5, "Bader_charge_e": -0.91}, "top": "Its higher end, as no barrier was found between the two.", "top_over_the_lowest_form_eV": {"r²SCAN": 0.85}}, {"hop": 2, "between_forms": ["G", "D"], "atoms_that_move_A": [["Mo", 1.73], ["Re", 1.71]], "Re_at_the_top": {"height_A": 1.0, "neighbours_A": {"Mo": [2.32, 2.42, 2.55, 2.6, 2.76, 2.82]}, "next_atom_beyond_those_A": 3.03, "Voronoi_volume_A3": 15.7, "Bader_charge_e": -0.75}, "top_over_its_two_ends_eV": {"r²SCAN": [0.42, 0.74]}, "top_over_the_lowest_form_eV": {"r²SCAN": 0.91}}, {"hop": 3, "between_forms": ["C", "E"], "atoms_that_move_A": [["Mo", 1.46], ["Mo", 1.38], ["Mo", 1.35], ["Re", 1.25], ["Mo", 1.24], ["Mo", 1.16], ["Mo", 0.84], ["Mo", 0.84]], "Re_at_the_top": {"height_A": 1.41, "neighbours_A": {"Mo": [2.64, 2.65, 2.67, 2.68, 2.69, 2.69, 2.69, 2.87, 3.06, 3.15, 3.15, 3.27, 3.28, 3.33]}, "next_atom_beyond_those_A": 4.36, "Voronoi_volume_A3": 15.6, "Bader_charge_e": -0.78}, "top_over_its_two_ends_eV": {"r²SCAN": [1.28, 1.09]}, "top_over_the_lowest_form_eV": {"r²SCAN": 1.37}}, {"hop": 4, "between_forms": ["H", "F"], "atoms_that_move_A": [["Mo", 1.43], ["Mo", 1.32], ["Mo", 1.28], ["Mo", 1.19]], "Mo_at_the_top": {"height_A": 1.29, "neighbours_A": {"Mo": [2.37, 2.46, 2.64, 2.76, 2.76, 2.85, 2.85, 2.91, 2.92]}, "next_atom_beyond_those_A": 3.2, "Voronoi_volume_A3": 15.6, "Bader_charge_e": -0.1}, "top_over_its_two_ends_eV": {"r²SCAN": [0.99, 1.15]}, "top_over_the_lowest_form_eV": {"r²SCAN": 1.5}}], "lowest_route_along_[1-10]": {"hops_in_a_repeat": 4, "repeat_A": {"[1-10]": 4.46, "[33-2]": 0.0}, "highest_hop": 2, "migration_barrier_eV": {"r²SCAN": 0.91, "PBEsol": 0.87, "RPBE": 0.87}}, "lowest_route_along_[33-2]": {"hops_in_a_repeat": 11, "repeat_A": {"[1-10]": 2.23, "[33-2]": 7.39}, "highest_hop": 4, "migration_barrier_eV": {"r²SCAN": 1.5, "PBEsol": 1.42, "RPBE": 1.38}}}], "result": {"in the perfect crystal": {"carried_in_r²SCAN_by": "Re in place of Mo, with one Mo vacancy", "activation_energy_eV": {"r²SCAN": 4.57, "PBEsol": 4.31, "RPBE": 4.05}}, "along [1-10]": {"carried_in_r²SCAN_by": "Re as an interstitial, or on a site beside an interstitial Mo atom", "activation_energy_eV": {"r²SCAN": 2.1, "PBEsol": 2.09, "RPBE": 2.0}}, "along [33-2]": {"carried_in_r²SCAN_by": "Re as an interstitial, or on a site beside an interstitial Mo atom", "activation_energy_eV": {"r²SCAN": 2.69, "PBEsol": 2.64, "RPBE": 2.52}}, "segregation_energy_eV_negative_if_bound": {"r²SCAN": -0.47, "PBEsol": -0.43, "RPBE": -0.45}, "easiest_top_over_the_lowest_state_in_the_perfect_crystal_eV": {"r²SCAN": 1.63, "PBEsol": 1.66, "RPBE": 1.55}, "easiest_direction_less_the_perfect_crystal_eV": {"r²SCAN": -2.47, "PBEsol": -2.22, "RPBE": -2.05}, "agreement": "The methods agree on the sign. In r²SCAN, PBEsol and RPBE the activation energy is lower along the boundary. They span 0.42 eV, or 17% of the largest.", "with_the_segregation_energy_counted": {"about": "That difference plus the segregation energy is the change in the activation energy of the flux of Re, while it's dilute and in equilibrium with the perfect crystal. A strongly bound one soon fills its sites, and then gains less.", "easiest_direction_less_the_perfect_crystal_eV": {"r²SCAN": -2.94, "PBEsol": -2.66, "RPBE": -2.49}, "agreement": "The methods agree on the sign. In r²SCAN, PBEsol and RPBE that flux has a lower activation energy along the boundary. They span 0.45 eV, or 15% of the largest."}, "log10_rates": {"about": "The common logarithm of (kT/h) exp(−E/kT), per second, with that activation energy as E. The prefactor is assumed, and entropies and correlation are left out, so it may be off by a few powers of ten.", "at_100_C": {"easiest direction": {"r²SCAN": -15.5, "PBEsol": -15.3, "RPBE": -14.1, "spread": 1.4}, "perfect crystal": {"r²SCAN": -48.8, "PBEsol": -45.3, "RPBE": -41.8, "spread": 7.0}}, "at_400_C": {"easiest direction": {"r²SCAN": -2.6, "PBEsol": -2.5, "RPBE": -1.8, "spread": 0.8}, "perfect crystal": {"r²SCAN": -21.1, "PBEsol": -19.1, "RPBE": -17.2, "spread": 3.9}}}}, "structures": {"of": "Re as an interstitial, or on a site beside an interstitial Mo atom, at the boundary, relaxed in r²SCAN", "cell_A": [[6.6838, 7.3892, 0.0], [-6.6838, 7.3892, 0.0], [0.0, 0.0, 27.1508]], "boundary_at_z_A": 13.58, "symbols": "Mo Mo Mo Mo Mo Mo Mo Mo Mo Mo Mo Mo Mo Mo Mo Mo Mo Mo Mo Mo Mo Mo Mo Mo Mo Mo Mo Mo Mo Mo Mo Mo Mo Mo Mo Mo Mo Mo Mo Mo Mo Mo Mo Mo Mo Mo Mo Mo Mo Mo Mo Mo Mo Mo Mo Mo Mo Mo Mo Mo Mo Mo Mo Mo Mo Mo Mo Mo Mo Mo Mo Mo Mo Mo Mo Mo Mo Mo Mo Mo Mo Mo Mo Mo Mo Mo Mo Mo Mo Mo Mo Mo Mo Mo Mo Mo Mo Mo Mo Mo Mo Mo Mo Mo Mo Mo Mo Mo Mo Mo Mo Mo Mo Mo Mo Mo Mo Mo Mo Mo Mo Mo Mo Mo Mo Mo Mo Mo Mo Mo Mo Mo Mo Mo Mo Mo Mo Mo Mo Mo Mo Mo Mo Mo Mo Mo Mo Mo Mo Mo Mo Mo Mo Mo Mo Mo Mo Mo Mo Mo Mo Mo Mo Mo Mo Mo Mo Mo Re", "lowest_form_A": [[-1.11, 7.18, 0.16], [-1.11, 4.39, 0.2], [3.34, 1.75, 0.41], [1.11, 6.43, 1.46], [1.11, 3.72, 1.67], [1.11, 1.04, 25.18], [1.11, 3.63, 25.9], [1.11, 6.36, 26.04], [-3.34, 14.56, 0.16], [-3.34, 11.78, 0.2], [1.11, 9.14, 0.41], [-1.11, 13.82, 1.46], [-1.11, 11.11, 1.67], [-1.11, 8.43, 25.18], [-1.11, 11.02, 25.9], [-1.11, 13.75, 26.04], [1.11, 14.56, 0.16], [1.11, 11.78, 0.2], [5.57, 9.14, 0.41], [3.34, 13.82, 1.46], [3.34, 11.11, 1.67], [3.34, 8.43, 25.18], [3.34, 11.02, 25.9], [3.34, 13.75, 26.04], [1.12, 1.14, 2.27], [-1.11, 5.73, 2.74], [3.34, 3.08, 3.08], [3.34, 0.42, 3.64], [1.11, 5.06, 4.13], [1.11, 2.42, 4.55], [-1.11, 7.11, 5.06], [-1.11, 4.42, 5.53], [3.34, 1.76, 5.98], [1.12, 6.45, 6.46], [1.12, 3.76, 6.94], [1.12, 1.1, 7.37], [-1.1, 5.76, 7.91], [3.35, 3.1, 8.38], [3.37, 0.41, 8.79], [1.11, 5.08, 9.3], [1.12, 2.44, 9.75], [-1.11, 7.12, 10.18], [-0.98, 4.38, 11.0], [3.32, 1.73, 11.16], [1.12, 6.53, 11.42], [1.12, 4.81, 13.17], [3.31, 0.35, 13.7], [3.42, 3.03, 13.87], [-1.25, 5.68, 14.18], [1.12, 1.02, 15.04], [1.12, 3.64, 15.4], [1.12, 6.27, 15.9], [3.34, 1.65, 16.38], [-1.13, 4.32, 16.74], [-1.11, 6.98, 17.27], [1.12, 2.32, 17.77], [1.12, 4.98, 18.21], [3.34, 0.28, 18.69], [3.34, 2.97, 19.17], [-1.11, 5.64, 19.61], [1.12, 0.95, 20.09], [1.12, 3.64, 20.58], [1.12, 6.32, 21.06], [3.34, 1.64, 21.54], [-1.12, 4.3, 21.99], [-1.11, 6.98, 22.45], [1.11, 2.31, 22.95], [1.11, 4.94, 23.4], [3.34, 0.31, 23.84], [3.34, 2.97, 24.48], [-1.11, 5.62, 24.78], [-1.11, 8.52, 2.27], [-3.34, 13.12, 2.74], [1.11, 10.47, 3.08], [1.12, 7.8, 3.64], [-1.12, 12.45, 4.13], [-1.12, 9.81, 4.56], [-3.34, 14.5, 5.06], [-3.34, 11.81, 5.53], [1.12, 9.15, 5.97], [-1.12, 13.84, 6.46], [-1.12, 11.15, 6.95], [-1.11, 8.48, 7.41], [-3.35, 13.14, 7.91], [1.12, 10.52, 8.37], [1.11, 7.86, 8.79], [-1.13, 12.48, 9.33], [-1.13, 9.88, 9.8], [-3.35, 14.51, 10.18], [-3.48, 11.77, 11.0], [1.12, 9.24, 11.16], [-1.27, 13.7, 11.58], [-1.15, 11.14, 12.33], [-1.1, 8.46, 12.44], [1.12, 7.61, 13.71], [1.11, 10.32, 13.82], [-3.21, 13.06, 14.17], [-1.12, 8.34, 15.04], [-1.1, 11.03, 15.32], [-1.1, 13.68, 15.85], [1.12, 9.02, 16.36], [-3.32, 11.7, 16.74], [-3.34, 14.37, 17.27], [-1.11, 9.7, 17.76], [-1.11, 12.36, 18.2], [1.12, 7.67, 18.69], [1.12, 10.36, 19.16], [-3.34, 13.03, 19.61], [-1.11, 8.34, 20.1], [-1.11, 11.03, 20.58], [-1.11, 13.71, 21.05], [1.12, 9.03, 21.53], [-3.34, 11.69, 21.99], [-3.34, 14.37, 22.45], [-1.11, 9.7, 22.96], [-1.11, 12.32, 23.4], [1.11, 7.7, 23.84], [1.11, 10.36, 24.49], [-3.34, 13.01, 24.78], [3.34, 8.53, 2.27], [1.11, 13.11, 2.74], [5.57, 10.47, 3.08], [5.57, 7.8, 3.64], [3.34, 12.45, 4.13], [3.35, 9.81, 4.56], [1.11, 14.5, 5.05], [1.12, 11.81, 5.52], [5.57, 9.15, 5.98], [3.35, 13.84, 6.46], [3.35, 11.15, 6.95], [3.34, 8.48, 7.41], [1.12, 13.14, 7.86], [5.57, 10.48, 8.38], [5.54, 7.8, 8.79], [3.36, 12.48, 9.33], [3.36, 9.88, 9.8], [1.12, 14.5, 10.02], [1.12, 11.88, 10.9], [5.59, 9.12, 11.16], [3.5, 13.7, 11.58], [3.38, 11.14, 12.33], [3.33, 8.46, 12.44], [5.6, 7.74, 13.7], [5.49, 10.42, 13.87], [1.11, 12.92, 14.35], [3.35, 8.35, 15.04], [3.33, 11.03, 15.32], [3.33, 13.68, 15.85], [5.58, 9.04, 16.38], [1.12, 11.67, 16.76], [1.12, 14.36, 17.27], [3.34, 9.7, 17.76], [3.34, 12.36, 18.2], [5.57, 7.67, 18.69], [5.57, 10.36, 19.17], [1.12, 13.03, 19.62], [3.34, 8.34, 20.1], [3.34, 11.03, 20.58], [3.34, 13.71, 21.05], [5.57, 9.03, 21.53], [1.11, 11.69, 21.99], [1.11, 14.37, 22.45], [3.34, 9.7, 22.96], [3.34, 12.33, 23.4], [5.57, 7.7, 23.84], [5.57, 10.36, 24.48], [1.11, 13.01, 24.78], [1.11, 2.32, 12.56], [1.11, -0.25, 12.47]], "top_of_the_easiest_route_A": [[-1.11, 7.18, 0.16], [-1.11, 4.39, 0.2], [3.34, 1.75, 0.41], [1.11, 6.43, 1.46], [1.11, 3.72, 1.67], [1.11, 1.04, 25.18], [1.11, 3.63, 25.9], [1.11, 6.36, 26.04], [-3.34, 14.56, 0.16], [-3.34, 11.78, 0.2], [1.11, 9.14, 0.41], [-1.11, 13.82, 1.46], [-1.11, 11.11, 1.67], [-1.11, 8.43, 25.18], [-1.11, 11.02, 25.9], [-1.11, 13.75, 26.04], [1.11, 14.56, 0.16], [1.11, 11.78, 0.2], [5.57, 9.14, 0.41], [3.34, 13.82, 1.46], [3.34, 11.11, 1.67], [3.34, 8.43, 25.18], [3.34, 11.02, 25.9], [3.34, 13.75, 26.04], [1.09, 1.13, 2.27], [-1.13, 5.72, 2.74], [3.32, 3.08, 3.07], [3.31, 0.41, 3.64], [1.08, 5.05, 4.14], [1.07, 2.42, 4.55], [-1.16, 7.1, 5.05], [-1.17, 4.41, 5.53], [3.28, 1.75, 5.97], [1.04, 6.44, 6.47], [1.04, 3.75, 6.95], [1.04, 1.07, 7.4], [-1.2, 5.75, 7.89], [3.26, 3.09, 8.36], [3.25, 0.42, 8.79], [1.02, 5.08, 9.35], [1.02, 2.46, 9.76], [-1.24, 7.1, 10.22], [-1.24, 4.39, 10.75], [3.24, 1.82, 11.14], [0.98, 6.36, 11.65], [1.0, 3.79, 12.3], [1.0, 1.06, 12.43], [3.27, 0.4, 13.71], [3.35, 3.05, 13.77], [-1.87, 5.79, 12.94], [1.13, 0.94, 15.03], [1.27, 3.56, 15.34], [1.39, 6.37, 16.07], [3.45, 1.66, 16.36], [-1.0, 4.29, 16.8], [-0.99, 6.99, 17.28], [1.22, 2.31, 17.77], [1.23, 4.97, 18.25], [3.44, 0.29, 18.67], [3.43, 2.97, 19.16], [-1.04, 5.66, 19.62], [1.19, 0.95, 20.08], [1.18, 3.64, 20.58], [1.17, 6.34, 21.06], [3.4, 1.64, 21.53], [-1.07, 4.31, 21.99], [-1.07, 6.99, 22.45], [1.15, 2.32, 22.95], [1.14, 4.94, 23.4], [3.36, 0.31, 23.84], [3.36, 2.98, 24.48], [-1.1, 5.62, 24.78], [-1.14, 8.52, 2.27], [-3.36, 13.11, 2.74], [1.09, 10.47, 3.08], [1.08, 7.8, 3.65], [-1.15, 12.44, 4.13], [-1.16, 9.8, 4.56], [-3.39, 14.48, 5.06], [-3.4, 11.8, 5.53], [1.05, 9.13, 5.98], [-1.18, 13.82, 6.46], [-1.19, 11.14, 6.94], [-1.19, 8.45, 7.42], [-3.42, 13.14, 7.92], [1.02, 10.46, 8.36], [1.01, 7.78, 8.83], [-1.21, 12.47, 9.33], [-1.21, 9.84, 9.77], [-3.45, 14.46, 10.25], [-3.45, 11.82, 10.87], [1.02, 9.14, 11.15], [-1.2, 13.75, 11.56], [-1.16, 11.2, 12.3], [-1.19, 8.52, 12.45], [1.11, 7.7, 13.78], [1.12, 10.41, 13.76], [-3.48, 13.01, 13.76], [-1.06, 8.34, 15.05], [-1.06, 11.1, 15.22], [-1.04, 13.66, 15.91], [1.2, 9.13, 16.35], [-3.22, 11.71, 16.7], [-3.21, 14.42, 17.32], [-1.02, 9.74, 17.73], [-1.02, 12.38, 18.17], [1.2, 7.72, 18.73], [1.19, 10.39, 19.15], [-3.26, 13.04, 19.62], [-1.04, 8.35, 20.08], [-1.05, 11.04, 20.57], [-1.05, 13.72, 21.05], [1.17, 9.05, 21.54], [-3.29, 11.7, 21.99], [-3.3, 14.38, 22.45], [-1.08, 9.71, 22.95], [-1.08, 12.33, 23.4], [1.14, 7.7, 23.85], [1.13, 10.37, 24.49], [-3.32, 13.01, 24.78], [3.32, 8.52, 2.28], [1.09, 13.11, 2.74], [5.54, 10.46, 3.08], [5.54, 7.8, 3.64], [3.3, 12.44, 4.13], [3.29, 9.8, 4.56], [1.06, 14.49, 5.05], [1.06, 11.8, 5.53], [5.51, 9.13, 5.98], [3.28, 13.83, 6.45], [3.27, 11.13, 6.94], [3.26, 8.44, 7.42], [1.03, 13.14, 7.88], [5.49, 10.46, 8.36], [5.48, 7.79, 8.81], [3.23, 12.45, 9.27], [3.24, 9.79, 9.76], [0.99, 14.5, 10.17], [1.0, 11.79, 10.83], [5.47, 9.13, 11.16], [3.05, 13.82, 11.46], [3.22, 11.06, 12.21], [3.27, 8.38, 12.47], [5.54, 7.53, 13.74], [5.55, 10.28, 13.74], [1.27, 13.01, 13.91], [3.42, 8.39, 15.07], [3.45, 11.1, 15.21], [3.47, 13.68, 15.83], [5.66, 9.06, 16.35], [1.21, 11.74, 16.64], [1.22, 14.37, 17.24], [3.43, 9.76, 17.75], [3.43, 12.38, 18.16], [5.65, 7.69, 18.69], [5.64, 10.37, 19.17], [1.19, 13.04, 19.59], [3.41, 8.36, 20.11], [3.4, 11.04, 20.57], [3.4, 13.72, 21.04], [5.63, 9.04, 21.54], [1.16, 11.71, 21.98], [1.16, 14.38, 22.44], [3.38, 9.71, 22.95], [3.37, 12.33, 23.4], [5.59, 7.7, 23.84], [5.58, 10.37, 24.48], [1.13, 13.01, 24.78], [-0.27, 5.44, 14.58]]}, "run_times": ["search for forms and paths on the learned potential PET-MAD, 19 runs (127 to 169 atoms): 2 to 3,025 s each on 8 vCPUs (AMD EPYC, Intel Xeon).", "search for forms and paths on the learned potential PET-MAD, 2 runs (167 to 169 atoms): 4,273 to 7,059 s each on 16 vCPUs (AMD EPYC, Intel Xeon).", "force constants on the learned potential PET-MAD, from which DFT's optimiser starts, 17 runs (168 to 169 atoms): 34 to 261 s each on 8 vCPUs (AMD EPYC, Intel Xeon).", "r²SCAN relaxations of forms, paths and saddles in the DFT code, 20 runs (168 to 169 atoms): 18 to 171 s each on one H100.", "r²SCAN single point, with a search for lower electronic states, in the DFT code, 17 runs (127 to 169 atoms): 36 to 59 s each on one H100.", "PBEsol stresses of the perfect crystal, for its lattice, in the DFT code (1 atoms): 5 s on 16 vCPUs (AMD EPYC).", "PBEsol single point, with a search for lower electronic states, in the DFT code, 10 runs (127 to 169 atoms): 22 to 31 s each on one H100.", "RPBE stresses of the perfect crystal, for its lattice, in the DFT code (1 atoms): 4 s on 16 vCPUs (AMD EPYC).", "RPBE single point, with a search for lower electronic states, in the DFT code, 10 runs (127 to 169 atoms): 18 to 33 s each on one H100.", "r²SCAN single point, with a search for lower electronic states, in the DFT code (168 atoms): 50 s on one H200.", "r²SCAN relaxations of forms, paths and saddles in the DFT code, 4 runs (127 to 128 atoms): 385 to 921 s each on 8 vCPUs (AMD EPYC 9755).", "r²SCAN single point, with a search for lower electronic states, in the DFT code (128 atoms): 265 s on 16 vCPUs (AMD EPYC).", "PBEsol single point, with a search for lower electronic states, in the DFT code (128 atoms): 200 s on 16 vCPUs (AMD EPYC).", "RPBE single point, with a search for lower electronic states, in the DFT code (128 atoms): 136 s on 16 vCPUs (AMD EPYC)."]}